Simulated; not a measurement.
{"formula": "SrPt3Sn2", "space_group": "P6/mmm", "property": "Bader charges", "method": {"name": "r²SCAN, with Bader's analysis of the density", "program": "our DFT code", "known_error": "In our tests on over 100 crystals, our DFT code's and VASP's mean charges of an element differed by 0.01 e in the median, and by about 0.3 e at most, in perchlorates, where our DFT code's match a calculation with all the electrons."}, "notes": ["A Bader charge is not an oxidation state: in a salt it's usually smaller, and in an alloy it also counts how the atoms share the space.", "Our own script averages the atoms' charges, and gives any maximum of the density on a bond between two like atoms of a non-metal or metalloid to those atoms.", "Electrons between the atoms, as in an electride, count as an atom's unless the density has a maximum there.", "The values leave out spin–orbit coupling."], "structure": {"cell": {"a": 5.927, "c": 4.199}, "sites": [["Sr", "1a", 0, 0, 0], ["Pt", "3g", 0.5, 0, 0.5], ["Sn", "2c", "1/3", "2/3", 0]], "relaxed_in": "r²SCAN", "starting_structure": "a calculated one from the Alexandria database"}, "values": {"mean_charges_e": {"Sr": 1.47, "Pt": -0.93, "Sn": 0.67}, "mean_basin_volumes_Å3": {"Sr": 19.1, "Pt": 24.2, "Sn": 18.0}}, "ground_state": {"method": "r²SCAN", "program": "our DFT code", "energy_above_hull_meV_per_atom": 125, "magnetic_order": "none"}, "run_times": {"this_property": ["Our DFT code, r²SCAN single point with Bader charges (6 atoms, 972 k-points): 30 s on 4 vCPUs (Intel Xeon)."]}}